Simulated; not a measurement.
{"formula": "MgV2O6", "space_group": "C2/m", "property": "point defect", "of": {"defect": "Li on Mg's site"}, "method": {"name": "DD-RSH-CAM supercell at one k-point, with the atoms held where r²SCAN left them after a search in PBEsol, and corrected for its size", "program": "VASP 6.6.1, with our DFT code for the band gap and the permittivities, and pydefect 0.10.1 for the correction", "known_error": "Four deep acceptors' levels were 0.4 to 1.2 eV deeper than measured."}, "notes": ["Charges from +3 to −1 were calculated, in a supercell of 72 atoms whose images lie 9.7 Å apart. There, at one mean-value k-point, away from Γ, VASP relaxed 19 defect structures with PBEsol, and then, with r²SCAN, the best at each charge that the defect held. A relaxation stops, often at its first step in the second functional, once it is predicted to gain under 4 meV more in the first or 8 meV in the second, and that gain is counted. One that runs out of steps may have up to 50 meV left. The size correction (after Kumagai and Oba) uses a static permittivity of 8.1 to 19.4 by axis.", "VASP then ran DD-RSH-CAM on six of the defect's structures and on the perfect cell, with the atoms held. Those are the states that were stable in r²SCAN or might become so, and the hybrid hasn't tested any other charge. The valence-band top is the perfect cell's highest level, moved by r²SCAN's step from its k-point to the true top, and the gap of 5.4 eV is DD-RSH-CAM's by our DFT code. DD-RSH-CAM's share of exact exchange falls from 100% at short range to 21% at long range, which is the inverse of the crystal's electronic permittivity, and is half way between at 0.3 Å. Where a band edge is made of d levels whose shell isn't full, DD-RSH-CAM's gap can be far too wide: by 1 to 3 eV in the monoxides from MnO to NiO (Liu et al., 2020, J. Phys.: Condens. Matter 32, 015502). In our tests it is 0.7 eV too wide in TiO₂, whose shell is empty, and in LiCoO₂, whose cobalt has no moment, it is 6.5 eV where HSE06 gives 4.2.", "This Li has no valence electron left to give once the defect's charge is −1, so at +3 the further holes are on the host's atoms, some of which may have formed a new bond. Only the nearest neighbours are listed, so longer bonds may be left out.", "The remaining notes are on the crystal's structure and ground state.", "A real form can lie above another if it is made at high pressure or temperature. DFT can also misrank two forms, as r²SCAN puts rutile above anatase, and hcp Co above bcc.", "In our tests on thirteen oxides of pentavalent V, the gap in r²SCAN was from 13% narrower than the measured one to 30% wider, and more often wider."], "caution": "Some of these results are doubtful; see the notes after them.", "structure": {"cell": {"a": 9.327, "b": 3.439, "c": 6.784, "beta": 111.58}, "sites": [["Mg", "2a", 0, 0, 0], ["V", "4i", 0.1952, 0, 0.6596], ["O", "4i", 0.0416, 0, 0.7267], ["O", "4i", 0.3085, 0, 0.4364], ["O", "4i", 0.3488, 0, 0.8853]], "relaxed_in": "r²SCAN", "starting_structure": "a measured one from the Crystallography Open Database"}, "values": {"host_band_gap_eV": 5.38, "stable_charges": null, "transition_levels": [{"charges": "+3/+2", "above_valence_band_eV": 0.73, "below_conduction_band_eV": 4.65}, {"charges": "+2/-1", "above_valence_band_eV": null, "below_conduction_band_eV": null}]}, "ground_state": {"method": "r²SCAN", "program": "our DFT code", "energy_above_hull_meV_per_atom": 13, "magnetic_order": "none"}, "notes_on_the_results": {"notes": ["The study in r²SCAN has these doubts. The closed shell at a charge of +1 came out unstable beside a stable open one, from whose structure it wasn't started. So a lower form or spin of it may have been missed, and its energy and levels aren't settled. The hybrid ran only on its structures, so a level beside a charge of +1 isn't settled here either.", "As the Fermi level rises through the gap, the defect's charge seems to go from +3 to +2, then −1. (+3/+2) lies 0.73 eV above the valence-band top and 4.65 eV below the conduction-band bottom. (+2/−1) isn't settled, and came out 2.12 eV above the valence-band top and 3.25 eV below the conduction-band bottom. It takes more than one electron at once (negative U), and there the charge +1 lies 0.47 eV higher and 0 lies 0.25 eV higher.", "Counting from the valence-band top, the study from r²SCAN's energies, in HSE06's gap of 4.2 eV, has (+3/+2) at 0.04 eV; (+2/−1) at 1.20 eV. That puts (+3/+2) 4.12 eV and (+2/−1) 2.96 eV below HSE06's conduction-band bottom. Not all of that study's levels are settled.", "At a charge of −1, it has 4 O at 1.99 to 2.17 Å, where Mg had 6 O at 2.03 to 2.18 Å. At a charge of +2, with one unpaired electron and 80% of the atoms' spin on two O, it has 4 O at 1.86 to 2.21 Å, where Mg had 6 O at 2.03 to 2.18 Å, and lies 0.7 Å off the site, and one O atom has moved 2.5 Å off its site. At a charge of +3, it has 3 O at 1.89 to 1.99 Å, where Mg had 6 O at 2.03 to 2.18 Å, and lies 0.5 Å off the site, and one O atom has moved 2.0 Å off its site.", "At a charge of +3, DD-RSH-CAM leaves a force of 2.3 eV/Å, net of any in the perfect cell, on an atom, so that state might gain up to some tenths of an eV by relaxing.", "In the study in r²SCAN, the last hole at a charge of +3 is bound hardly more deeply, if at all, than one that traps itself in the perfect crystal, which gains 0.46 eV with its self-interaction avoided. So it may belong or pass to the host, and that charge may not be stable.", "The remaining notes are on the crystal's structure and ground state.", "The crystal lies 13 meV per atom above another structure of this formula, one built by analogy with a form of NiV₂O₆, in space group C2/c."]}, "run_times": {"this_property": ["Our DFT code, r²SCAN DFPT permittivity and Born charges with their ground state (9 atoms, 108 k-points, 108-point k-mesh for the density and further k-points of its own for the field's response): 5 s on 16 vCPUs (AMD EPYC).", "Our DFT code, RPA@r²SCAN dielectric matrix at one q-point with its ground state (9 atoms, 9 k-points, 908 empty bands, 150 eV screening cutoff): 9 s on 16 vCPUs (AMD EPYC).", "Our DFT code, DD-RSH-CAM single point (9 atoms, 108 k-points): 33 s on 16 vCPUs (AMD EPYC).", "Our DFT code, DD-RSH-CAM's screened stand-in single point with band energies (9 atoms, 108 k-points, bands at 6 k-points): 65 s on 16 vCPUs (AMD EPYC).", "Our DFT code, r²SCAN single point (9 atoms, 108 k-points): 7 s on 4 vCPUs (AMD EPYC).", "Our DFT code, HSE06 single point with band energies (9 atoms, 108 k-points, bands at 6 k-points): 45 s on 16 vCPUs (AMD EPYC).", "Our DFT code, r²SCAN single point with band energies (9 atoms, 240 k-points, bands at 4 k-points): 8 s on 4 vCPUs (AMD EPYC).", "Our DFT code, r²SCAN DFPT Γ-point phonons, permittivity and Born charges with their ground state (9 atoms, 108 k-points, 108-point k-mesh for the density and further k-points of its own for the field's response): 13 s on 16 vCPUs (AMD EPYC).", "pydefect, finite-size charge corrections, 33 runs: 2 to 5 s each on 4 vCPUs, summing to 81 s.", "Its runs, timed or not, include those on the perfect crystal, and the semilocal search for the defect's structures."]}}